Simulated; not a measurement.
{"fragment": "CCHCHCC", "formula": "C5H2", "face": "Mo₅Si₃(110)", "about": "Part of a network of reactions for the thermal atomic layer deposition of Mo5Si3 on itself. The slab was cut from the crystal at rev-vdW-DF2's lattice (a = 9.661, c = 4.905 Å), and is 6.8 Å thick, with its lowest 39% of atoms held and Si outermost. In rev-vdW-DF2 it had the lowest surface energy of 18 endings of 3 low-index faces that aren't polar, each in its smallest cell, at chemical potentials midway between those of the film's equilibria with its two neighbouring solids. In rev-vdW-DF2's tests of this slab with Cl, CO and an adatom, a finer k-mesh than the energies' moved an energy of adsorption by up to 0.01 eV (0.7%), a wider cell (where the site was the same) by 0.010 eV (0.5%), and more held layers by 0.11 eV (5.8%), where the percentages are of those energies' mean size.", "method": "Plane-wave PAW DFT. rev-vdW-DF2 made the structures and vibrations, from starts that learned potentials proposed, and r²SCAN+rVV10, optB88-vdW and RPBE are single points on those structures. optB88-vdW is close kin to rev-vdW-DF2, so their agreement shows little, and RPBE has no dispersion, so it binds large fragments too weakly. A star marks what is adsorbed. Each fragment is alone in its cell on a clean face, where a film that grows is crowded and rough. Energies are electronic, with no zero-point energy unless they say so. The slab is Mo30Si24, with its lowest 21 atoms held, in a cell of 1.01 nm² by 22.5 Å, with a dipole correction. Its k-mesh is 2×2 shifted for structures and 3×3 for energies, which are extrapolated from a Gaussian smearing of 0.2 eV. Each energy had a search for lower electronic states. rev-vdW-DF2's also tested for a magnet, and the other methods have spin only where it found one. Free molecules and solids were relaxed in rev-vdW-DF2 too, in cells and meshes of their own, and each method has one cutoff for them and the slab. Atoms count as bonded within 1.22 times the sum of their covalent radii plus 0.1 Å, and hollows of different stacking aren't told apart. Wavenumbers are with the slab held still, so by the reduced mass the stretch of a bond to one of its atoms is too low, by up to about half where that atom is much the lighter.", "search": "The learned potential PET-MAD relaxed 112 starts, which were made by docking it at random sites. It then tried 96 changes to the lowest. Another learned potential relaxed 144 more starts. DFT relaxed 5 of the proposed structures.", "known_errors": ["Against 9 binding energies of H, O and small molecules on Ru, Rh and Ir, derived from measurements, the mean absolute error was 0.33 eV (29% of the mean size) in rev-vdW-DF2, 0.49 (43%) in r²SCAN+rVV10, 0.33 (29%) in optB88-vdW and 0.29 (25%) in RPBE. In rev-vdW-DF2, all of them were too strong. RPBE's error is mostly that of NH₃ and two alkanes, which it binds too weakly or not at all. In rev-vdW-DF2, 7 differences between them of over 0.2 eV (0.61 on average) were 25% off, and 100% had the right sign. So rev-vdW-DF2 missed our pass mark (0.2 eV and 25%, with differences under 50% off and 85% right in sign). Trends between faces are barely tested. No measured case had a halogen, a precursor or a large ligand, or was on Mo or a compound.", "A random 75 early fragments were searched again, about three times as hard and from another seed. In rev-vdW-DF2 that found a state over 0.1 eV lower (3% of a mean formation energy) in 6 of them, by at most 0.8 eV. The larger ones among them had had about 50 to 65 starts on PET-MAD, where later ones have 112."], "first_starts_that_became_something_else_on_PET-MAD": {"CHCCHCC*": 4, "cyclo[CCCH(CHC)]*": 1}, "formation_energy_eV": {"reaction": "5 CH4(g) → CCHCHCC* + 9 H2(g)", "rev-vdW-DF2": 6.69, "r²SCAN+rVV10": 7.52, "optB88-vdW": 6.66, "RPBE": 8.22, "range": "1.56 eV, 21% of their mean size (0.86 eV without RPBE)", "signs": "agree"}, "in_rev-vdW-DF2": {"bonded": "C to 2 Mo and 1 Si; C to 1 Si; C to 2 Mo", "bonds_to_the_slab_Å": {"C1–Mo(s)": [2.05, 2.05], "C1–Si(s)": [2.4], "C2–Si(s)": [1.93], "C7–Mo(s)": [2.03, 2.04]}, "own_bonds_Å": {"C1–C2": 1.36, "C2–C3": 1.4, "C3–H4": 1.09, "C3–C5": 1.39, "C5–H6": 1.1, "C5–C7": 1.41}, "bader_charge_e": -1.86, "bader_charges_e": {"C1": -0.63, "C2": -0.63, "C3": 0.02, "H4": 0.05, "C5": -0.01, "H6": 0.07, "C7": -0.73}, "work_function_eV": {"clean": 4.92, "with_it": 4.41}, "d_band_centre_of_the_bonded_atoms_when_clean_eV": -0.32, "largest_move_of_a_slab_atom_Å": 0.15, "poses_and_their_eV_above_it_on_the_structures_mesh": [["C to 2 Mo and 1 Si; C to 1 Si; C to 2 Mo", 0.0], ["C to 2 Mo; C to 2 Mo and 1 Si", 0.09], ["C to 2 Mo and 1 Si; C to 2 Mo; C to 1 Mo and 2 Si", 0.1], ["C to 2 Mo and 2 Si; C to 2 Mo and 1 Si; C to 1 Mo and 2 Si", 0.25], ["C to 1 Mo and 2 Si (×2); C to 1 Mo", 0.25]], "structure_Å": "C1 0.00 0.00 0.44; C2 0.93 -0.87 0.91; C3 1.51 -1.42 2.06; H4 1.18 -1.13 3.06; C5 2.52 -2.36 1.86; H6 3.01 -2.83 2.72; C7 2.94 -2.73 0.57; Si(s) 1.48 -1.37 -0.87; Mo(s) 0.47 1.47 -0.91; Mo(s) -1.43 -0.58 -0.91; Mo(s) 4.15 -1.99 -0.88; Mo(s) 2.29 -4.00 -0.88"}, "run_times": ["a search for a fragment's poses with the learned potential PET-MAD (61 atoms): 383 s on 16 vCPUs (Intel Xeon).", "relaxations with a learned potential, and not DFT (61 atoms): 16 s on one shared H100.", "rev-vdW-DF2 relaxation of a slab, 6 runs (54 to 61 atoms): 20 to 151 s each on 16 vCPUs (AMD EPYC, Intel Xeon).", "rev-vdW-DF2 single point on a slab, with a search for lower electronic states, 4 runs (54 to 61 atoms): 14 to 290 s each on 16 vCPUs (AMD EPYC, Intel Xeon).", "r²SCAN+rVV10 single point on a slab, with a search for lower electronic states, 2 runs (54 to 61 atoms): 105 to 111 s each on 16 vCPUs (AMD EPYC, Intel Xeon).", "optB88-vdW single point on a slab, with a search for lower electronic states, 2 runs (54 to 61 atoms): 19 to 34 s each on 16 vCPUs (AMD EPYC).", "RPBE single point on a slab, with a search for lower electronic states, 2 runs (54 to 61 atoms): 16 to 20 s each on 16 vCPUs (AMD EPYC).", "rev-vdW-DF2 force constants of an adsorbate by finite differences in the DFT code, 2 runs (61 atoms): 181 to 306 s each on 16 vCPUs (AMD EPYC, Intel Xeon)."]}